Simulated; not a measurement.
{"formula": "Mg6RhAu3", "space_group": "P2_1/m", "property": "Bader charges", "method": {"name": "r²SCAN, with Bader's analysis of the density", "program": "our DFT code", "known_error": "In our tests on over 100 crystals, our DFT code's and VASP's mean charges of an element differed by 0.01 e in the median, and by about 0.3 e at most, in perchlorates, where our DFT code's match a calculation with all the electrons."}, "notes": ["Sites are numbered by element in the order of the structure's list, and are given only where an element's atoms differ by 0.05 e or more.", "A Bader charge is not an oxidation state: in a salt it's usually smaller, and in an alloy it also counts how the atoms share the space.", "Our own script averages the atoms' charges, and gives any maximum of the density on a bond between two like atoms of a non-metal or metalloid to those atoms.", "Electrons between the atoms, as in an electride, count as an atom's unless the density has a maximum there.", "The values leave out spin–orbit coupling."], "structure": {"cell": {"a": 7.876, "b": 4.648, "c": 10.055, "beta": 108.31}, "sites": [["Mg", "2e", 0.0297, 0.25, 0.4104], ["Mg", "2e", 0.2666, 0.25, 0.0005], ["Mg", "2e", 0.3518, 0.25, 0.3065], ["Mg", "2e", 0.4207, 0.25, 0.614], ["Mg", "2e", 0.6462, 0.25, 0.1803], ["Mg", "2e", 0.8514, 0.25, 0.8265], ["Rh", "2e", 0.5467, 0.25, 0.8924], ["Au", "2e", 0.141, 0.25, 0.7143], ["Au", "2e", 0.7353, 0.25, 0.5302], ["Au", "2e", 0.9596, 0.25, 0.1143]], "relaxed_in": "r²SCAN", "starting_structure": "a calculated one from the Alexandria database"}, "values": {"mean_charges_e": {"Mg": 1.55, "Rh": -2.94, "Au": -2.12}, "charges_of_unlike_sites_e": {"Mg1": 1.59, "Mg2": 1.58, "Mg3": 1.46, "Mg4": 1.55, "Mg5": 1.57, "Mg6": 1.57, "Au1": -1.78, "Au2": -2.6, "Au3": -1.99}, "mean_basin_volumes_Å3": {"Mg": 6.1, "Rh": 36.9, "Au": 33.7}}, "ground_state": {"method": "r²SCAN", "program": "our DFT code", "energy_above_hull_meV_per_atom": 37, "magnetic_order": "none"}, "run_times": {"this_property": ["Our DFT code, r²SCAN single point with Bader charges (20 atoms, 270 k-points): 42 s on 16 vCPUs (Intel Xeon)."]}}